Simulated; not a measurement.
{"formula": "IrAsSe", "space_group": "Pca2_1", "property": "electric field gradients and quadrupole couplings", "method": {"name": "r²SCAN", "program": "dft", "known_error": "These runs use's own PAW data, which differ from the ground state's."}, "notes": ["The gradients are for atoms at rest. Vzz is the tensor's principal value of largest size. A coupling is the size of eQVzz/h, for the isotope's tabulated quadrupole moment Q (Stone, IAEA, INDC(NDS)-0833, 2021).", "Spin–orbit coupling is left out, which can move the gradients at and beside Ir. In our tests it moved some heavy elements' by next to nothing, and Bi's in Bi₂Se₃ by over half.", "The remaining notes are on the crystal's structure and ground state.", "The gap in r²SCAN is typically 20 to 30% too narrow, by our tests."], "values": {"sites": {"Ir": {"Vzz_1e21_V_per_m2": -6.01, "asymmetry": 0.22, "Vzz_axis": "at 56° to its shortest bond (to As)", "isotope": "191Ir", "quadrupole_coupling_size_MHz": 119, "highest_NQR_line_MHz": 59.8}, "As": {"Vzz_1e21_V_per_m2": 25.3, "asymmetry": 0.01, "isotope": "75As", "quadrupole_coupling_size_MHz": 190, "highest_NQR_line_MHz": 95.1}, "Se": {"Vzz_1e21_V_per_m2": 10.3, "asymmetry": 0.08}}}, "structure": {"cell": {"a": 5.971, "b": 5.987, "c": 5.964}, "sites": [["Ir", "4a", 0.006, 0.2434, 0], ["As", "4a", 0.12, 0.1269, 0.3774], ["Se", "4a", 0.1161, 0.6353, 0.113]], "relaxed_in": "r²SCAN", "starting_structure": "a calculated one from the Open Quantum Materials Database"}, "ground_state": {"method": "r²SCAN", "program": "dft", "energy_above_hull_meV_per_atom": 0, "magnetic_order": "none"}, "notes_on_the_results": {"notes": ["By Löwdin's projections in the DFT code, Ir's d orbitals hold 8.01 electrons, and dxy + dx²−y² − (dxz + dyz)/2 − dz² is −0.15, with z along the axis of Vzz. These counts move charge from anions to cations, so they compare only between sites with like neighbours, and to about 0.03 electron. A positive imbalance makes Vzz more positive, but uneven p orbitals, which aren't counted, often outweigh it.", "The gradient at Ir is less sure than the known error says."]}, "run_times": {"this_property": ["r²SCAN single point with electric field gradients (12 atoms, 200 k-points): 59 s on 4 vCPUs (Intel Xeon).", "r²SCAN single point (12 atoms, 200 k-points): 38 s on 4 vCPUs (AMD EPYC).", "Together these used 6.5 vCPU-minutes."]}}